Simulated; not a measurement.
{"formula": "Bi3SbO7", "space_group": "C222_1", "property": "spin–orbit splittings at the band edges", "method": {"name": "r²SCAN with spin–orbit coupling", "program": "dft", "known_error": "In our tests on 11 semiconductors with no atom heavier than tellurium, r²SCAN's split-off energies were typically 5% under the measured ones (in Carrier and Wei, arXiv:cond-mat/0403409), while its gaps are usually too narrow, and its spin splittings have had only one test against measurement (Sakano et al., arXiv:1205.3005)."}, "notes": ["The bands, and so the gap, were made self-consistent with spin–orbit coupling, with no atom moved.", "Coordinates of k are in the reciprocal axes of the conventional cell.", "The remaining notes are on the crystal's structure and ground state.", "With spin–orbit coupling a gap in r²SCAN is usually too narrow, so it needn't be nearer the real one than the gap without."], "caution": "The crystal's structure or ground state is in some doubt; see the notes after the results.", "values": {"r²SCAN_gap_without_the_coupling_eV": 2.4, "r²SCAN_gap_with_the_coupling_eV": 2.07, "valence_top_at": "near k = (0, 0.25, 0)", "conduction_bottom_at": "near k = (0, 0.96, 0)", "valence_spin_splitting_meV": 1, "conduction_spin_splitting_meV": 12, "conduction_spin_splitting_coefficient_α_eV_Å": 0.25}, "measured": ["Measured on Bi3SbO7 (P-1): band gap 2.71 eV (powder, UV-vis diffuse reflectance)."], "structure": {"cell": {"a": 7.796, "b": 10.951, "c": 7.624}, "sites": [["Bi", "4a", 0.0374, 0, 0], ["Bi", "8c", 0.2387, 0.2566, 0.755], ["Sb", "4a", 0.5005, 0, 0], ["O", "4b", 0, 0.1321, 0.25], ["O", "4b", 0, 0.5565, 0.25], ["O", "4b", 0, 0.8639, 0.25], ["O", "8c", 0.1698, 0.371, 0.0418], ["O", "8c", 0.199, 0.3847, 0.4636]], "relaxed_in": "r²SCAN", "starting_structure": "a calculated one from the Alexandria database"}, "ground_state": {"method": "r²SCAN", "program": "dft", "energy_above_hull_meV_per_atom": 34, "magnetic_order": "none"}, "notes_on_the_results": {"notes": ["Without the coupling, neither edge is a threefold level that lies clear of the other bands, so no split-off energy is given.", "Spins at the valence edge: the band's two branches lie within 1 meV of each other. The edge lies 0.143 Å⁻¹ from Γ, where time reversal makes them meet, and 33 meV higher than the band there. That is more than the splitting, so the edge has been moved by something else, and no linear coefficient describes it.", "Spins at the conduction edge: the band's two branches lie 12 meV apart. The edge lies 0.024 Å⁻¹ from the zone-boundary point k = (0, 1, 0), where time reversal makes them meet, and 2.1 meV lower than the band there. Near that point they part by 2αk, with a linear coefficient α of 0.25 eV Å along [0 1 0], 0.17 along [0 0 1], and next to nothing at right angles to both. The spins point towards the point or away from it, in a radial pattern. Their component along any one axis makes up at most 87% of their squared length, with each direction of k weighted by its splitting squared. But the spin–orbit field that splits the branches keeps less to one axis than the spins do, since they follow it more fully along some axes than along others. The field's share, which is the largest α² over the sum of α² along α's three principal axes, is 67%, and counts as the overall share. Rashba's pattern makes up 0% of the spins' squared length, with the same weights.", "The remaining notes are on the crystal's structure and ground state.", "The crystal lies 34 meV per atom above another structure of this formula, a measured one (COD 9009778) in space group P-1.", "Without spin–orbit coupling, a wide gap in r²SCAN of an oxide of Bi is typically within about 10% of the measured edge of absorption."]}, "run_times": {"this_property": ["r²SCAN+SOC single point with band energies (22 atoms, 36 k-points, with a search for the band edges over many further k-points): 88 s on 16 vCPUs (AMD EPYC)."]}}